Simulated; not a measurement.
{"formula": "RbSrBO3", "space_group": "P6_3/mmc", "property": "electric field gradients and quadrupole couplings", "method": {"name": "r²SCAN", "program": "dft", "known_error": "In our tests on 74 crystals, 83 quadrupole couplings of various elements lay typically 10% from the measured ones, and within 25% four times in five, though small ones can be far off."}, "notes": ["The gradients are for atoms at rest. Vzz is the tensor's principal value of largest size. A coupling is the size of eQVzz/h, for the isotope's tabulated quadrupole moment Q (Stone, IAEA, INDC(NDS)-0833, 2021).", "The remaining notes are on the crystal's structure and ground state.", "The gap in r²SCAN is typically 20 to 30% too narrow, by our tests."], "structure": {"cell": {"a": 5.715, "c": 6.638}, "sites": [["Rb", "2c", "1/3", "2/3", 0.25], ["Sr", "2a", 0, 0, 0], ["B", "2d", "1/3", "2/3", 0.75], ["O", "6h", 0.8073, 0.6146, 0.25]], "relaxed_in": "r²SCAN", "starting_structure": "a calculated one from the Alexandria database"}, "values": {"sites": {"Rb": {"Vzz_1e21_V_per_m2": 13.3, "asymmetry": 0.0, "isotope": "87Rb", "quadrupole_coupling_size_MHz": 43.0, "highest_NQR_line_MHz": 21.5}, "Sr": {"Vzz_1e21_V_per_m2": -2.46, "asymmetry": 0.0, "isotope": "87Sr", "quadrupole_coupling_size_MHz": 18.2, "highest_NQR_line_MHz": 3.03}, "B": {"Vzz_1e21_V_per_m2": 2.69, "asymmetry": 0.0, "Vzz_axis": "along c", "isotope": "11B", "quadrupole_coupling_size_MHz": 2.64, "highest_NQR_line_MHz": 1.32}, "O": {"Vzz_1e21_V_per_m2": -6.94, "asymmetry": 0.54, "isotope": "17O", "quadrupole_coupling_size_MHz": 4.29, "highest_NQR_line_MHz": 1.22}}}, "ground_state": {"method": "r²SCAN", "program": "dft", "energy_above_hull_meV_per_atom": 22, "magnetic_order": "none"}, "notes_on_the_results": {"notes": ["By Löwdin's projections, B's p orbital along the axis of Vzz holds 0.58 electrons, and the two across it 0.65 each on average. These counts move charge from anions to cations, so they compare only between sites with like neighbours, and to about 0.03 electron. In our tests an imbalance of under 0.2 electron followed the gradient poorly."]}, "run_times": {"this_property": ["r²SCAN single point with electric field gradients (12 atoms, 294 k-points): 11 s on 4 vCPUs (Intel Xeon).", "r²SCAN single point (12 atoms, 294 k-points): 16 s on 4 vCPUs (Intel Xeon).", "Together these used 1.8 vCPU-minutes."]}}